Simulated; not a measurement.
{"formula": "SrAl4Sb2O12", "space_group": "I4/m", "property": "spin–orbit splittings at the band edges", "method": {"name": "r²SCAN with spin–orbit coupling", "program": "dft", "known_error": "In our tests on 11 semiconductors with no atom heavier than tellurium, r²SCAN's split-off energies were typically 5% under the measured ones (in Carrier and Wei, arXiv:cond-mat/0403409), while its gaps are usually too narrow, and its spin splittings have had only one test against measurement (Sakano et al., arXiv:1205.3005)."}, "notes": ["The bands, and so the gap, were made self-consistent with spin–orbit coupling, with no atom moved.", "The crystal has an inversion, which with time reversal keeps every level twofold, so no band's spins are split.", "The remaining notes are on the crystal's structure and ground state.", "The gap in r²SCAN is typically 20 to 30% too narrow, by our tests."], "values": {"r²SCAN_gap_without_the_coupling_eV": 4.23, "r²SCAN_gap_with_the_coupling_eV": 4.23, "valence_top_at": "Γ", "conduction_bottom_at": "Γ", "valence_spin_splitting_meV": 0, "valence_spin_splitting_coefficient_α_eV_Å": 0, "conduction_spin_splitting_meV": 0, "conduction_spin_splitting_coefficient_α_eV_Å": 0}, "structure": {"cell": {"a": 9.792, "c": 8.779}, "sites": [["Sr", "4e", 0, 0, 0.224], ["Al", "16i", 0.1489, 0.3334, 0.1658], ["Sb", "8h", 0.1648, 0.6488, 0], ["O", "8h", 0.1489, 0.1981, 0], ["O", "8h", 0.1584, 0.4513, 0], ["O", "16i", 0.0395, 0.6679, 0.174], ["O", "16i", 0.1543, 0.1986, 0.3304]], "relaxed_in": "r²SCAN", "starting_structure": "a guess, made by putting other elements into another crystal's structure, and relaxing or resizing it with learned potentials"}, "ground_state": {"method": "r²SCAN", "program": "dft", "energy_above_hull_meV_per_atom": 1, "magnetic_order": "none"}, "notes_on_the_results": {"notes": ["Without the coupling, neither edge is a threefold level that lies clear of the other bands, so no split-off energy is given."]}, "run_times": {"this_property": ["r²SCAN+SOC single point with band energies (38 atoms, 3×3×3 k-mesh, with a search for the band edges over many further k-points): 23 s on 16 vCPUs (AMD EPYC)."]}}